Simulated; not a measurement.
{"formula": "Y2MgRh3", "space_group": "P-3m1", "property": "optical response and colour of a metal", "method": {"name": "r²SCAN", "program": "dft", "known_error": "In our tests on 21 metals, its reflectance near 633 nm missed the measured one by 4 percentage points in the median, but by 19 to 28 in copper, TiN and AuAl₂, and in an earlier test by 38 in VN."}, "notes": ["The spectrum is that of independent particles, without local fields or spin–orbit coupling. The free electrons' damping isn't calculated, but taken as 0.1 eV. The transitions between bands are smeared by 0.1 eV, and their lifetimes, which would smooth peaks and dips, are left out.", "A reflectance is a flat surface's at normal incidence, and the colour is that of its mirror reflection in daylight. They and ε are means over polarisations. The film is free-standing and has that mean ε, and the sunlight is AM1.5G. The sphere is far smaller than the wavelength, and a value for a range is a mean over photon energy. The dip is the lowest clear local minimum from 390 to 750 nm, and its place is only rough.", "The lowest plasmon is taken as the first energy at which ε₁ rises through zero with an ε₂ under 2, or under 5 if that zero is sharp. The strongest peak of energy loss can lie far higher. Over 8 eV ε₁ often grazes zero, so the plasmon can be many eV wide, and another zero could have counted. Its energy hasn't been tested against measurement."], "values": {"unscreened_plasma_energy_of_free_electrons_eV": 4.41, "least_unscreened_plasma_energy_over_polarisations_eV": 4.18, "polarisation_of_plasmon_and_onset": "none, as they are those of the mean ε", "lowest_plasmon_eV": 12.01, "interband_onset_eV": null, "reflectance_percent": {"450 nm": 39, "550 nm": 53, "633 nm": 61, "650 nm": 62}, "permittivity_at_633_nm": {"ε1": -7.3, "ε2": 13}, "dip_in_reflectance": {"wavelength_nm": 420, "reflectance_percent": 36}, "interband_ε2": {"0.5 eV": 58, "0.75 eV": 50, "1 eV": 41, "1.25 eV": 28, "1.5 eV": 19, "2 eV": 12, "3 eV": 8.6, "5 eV": 9.3}, "plasmonic_quality_−ε1/ε2_at_633_nm": 0.56, "colour_CIELAB": {"L*": 78, "a*": 2, "b*": 15, "C*": 15}, "sunlight_absorbed_by_an_opaque_piece_percent": 39, "daylight_through_a_10_nm_film_percent": 38, "width_of_hyperbolic_range_eV": 0.0, "absorption_of_a_small_sphere_in_water_um2_per_um3": {"400 to 700 nm": 24, "700 to 1350 nm": 5.2}, "mean_interband_ε2_from_800_to_2500_nm": 38}, "structure": {"cell": {"a": 4.692, "c": 11.495}, "sites": [["Y", "1a", 0, 0, 0], ["Y", "1b", 0, 0, 0.5], ["Y", "2d", "1/3", "2/3", 0.1812], ["Mg", "2d", "1/3", "2/3", 0.6624], ["Rh", "2c", 0, 0, 0.2544], ["Rh", "2d", "1/3", "2/3", 0.4211], ["Rh", "2d", "1/3", "2/3", 0.9129]], "relaxed_in": "r²SCAN", "starting_structure": "a calculated one from the Alexandria database"}, "ground_state": {"method": "r²SCAN", "program": "dft", "energy_above_hull_meV_per_atom": 0, "magnetic_order": "none"}, "notes_on_the_results": {"notes": ["The free electrons' plasma energy is 4.41 eV (4.5 across c and 4.2 along c). The mean ε₁ first rises through zero at 2.71 eV, but with an ε₂ of 8.4 that is too damped to count as a plasmon. The lowest zero that is sharp, or has little loss, is the plasmon at 12.01 eV.", "Up to 8 eV, the mean ε₂ of the transitions between bands has a local peak of 11 at 3.7 eV. It is already over 1 at 0.3 eV, the lowest energy that is looked at, so no onset is given. A clear window, in which it stays under 1 just above the plasmon, is looked for only where the plasmon lies under 5 eV.", "At 633 nm, depending on the polarisation, it reflects 60% across c and 63% along c, a contrast of 3 points.", "The absorption of a small sphere of it in water has no strong, clear peak between 0.5 and 5 eV, but rises to 50 μm² per μm³ by 5 eV. The sphere's plasmon needs ε₁ near −3.5 and a small ε₂.", "From 3.75 eV to 3.91 eV, ε₁ is negative for one polarisation and positive for another, and that is the widest of several such stretches. But to count as hyperbolic it has to be larger in size than ε₂ in both, and no such range is 0.05 eV wide. Within that stretch it comes nearest at 3.84 eV, where ε is 1.0 + 10i across c and −0.20 + 9.4i along c."]}, "run_times": {"this_property": ["r²SCAN single point with independent-particle optics (12 atoms, 243 k-points, 199 bands, k·p interpolation between the k-points): 2.1 min on 4 vCPUs (AMD EPYC)."]}}